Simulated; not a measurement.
{"formula": "CrRuIr4", "space_group": "C2/m", "property": "band gap", "method": {"name": "HSE06, without phonons or spin–orbit coupling", "program": "dft", "known_error": "In our tests HSE06 closed several narrow gaps, of up to 0.3 eV, and an optical one of 0.75 eV. A zero can also be false where the real crystal has a lower symmetry."}, "notes": ["The remaining notes are on the crystal's structure and ground state.", "r²SCAN puts the magnetic metals Cr, Fe and Co too low in energy beside many of their compounds, so one that has been made can seem unstable, most of all where that element is among its competing phases.", "r²SCAN can give a metal moments that are too large, or that the real one lacks, and can choose the wrong order."], "caution": "The crystal's structure or ground state is in some doubt; see the notes after the results.", "structure": {"cell": {"a": 4.672, "b": 8.099, "c": 4.669, "beta": 109.7}, "sites": [["Cr", "2a", 0, 0, 0], ["Ru", "2d", 0, 0.5, 0.5], ["Ir", "4g", 0, 0.3354, 0], ["Ir", "4h", 0, 0.1653, 0.5]], "relaxed_in": "r²SCAN", "starting_structure": "a calculated one from the Alexandria database"}, "values": {"band_gap_eV": 0.0}, "ground_state": {"method": "r²SCAN", "program": "dft", "energy_above_hull_meV_per_atom": 79, "band_gap_eV": 0.0, "band_gap_with_spin_orbit_eV": 0.0, "magnetic_order": "antiferromagnetic"}, "notes_on_the_results": {"notes": ["The remaining notes are on the crystal's structure and ground state.", "In its magnetic order, a distortion shifts atoms by up to 0.01 Å, which is averaged out in the structure that is given."]}, "run_times": {"this_property": ["HSE06 single point with band energies (12 atoms, 96 k-points, bands at 10 k-points, spin-polarised): 50 s on 16 vCPUs (AMD EPYC).", "HSE06 single point (12 atoms, 96 k-points, spin-polarised): 65 s on 16 vCPUs (Intel Xeon).", "Together these used 31 vCPU-minutes."]}}